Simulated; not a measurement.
{"formula": "K3Sr2US6", "space_group": "C2/m", "property": "magnetic ground state among collinear orders", "method": {"name": "r²SCAN+rVV10", "program": "dft", "known_error": "On compounds of Ce, Yb and the actinides in our tests, it told rightly whether a magnet has a net moment or is an antiferromagnet in 29 of 41, and gave moments to 30 of 43 that have no magnetic order. Its competing phases and elements may have used any of our builds. Put on one zero, their energies agreed within 0.13 meV per atom in nine of ten, but about one magnetic run in fifty ended in another state."}, "notes": ["The moments are spins alone, and a site's is that within a sphere whose radius is about 0.4 of its atom's shortest bond.", "A label such as S1 counts that element's sites, in the structure's order.", "The values with spin–orbit coupling rest on a further run, with no atom moved and the spins started along c. All the others leave it out. A small change in an actinide's spin doesn't show that the coupling matters little.", "A partly filled 5f shell has several states in r²SCAN, and a calculation can end in one that is up to 0.1 eV per atom above the lowest, with another gap and another ranking of the magnetic orders.", "The moments on uranium are the spins alone, without the orbital moment, which opposes the spin and is usually as large or larger. The real moments on uranium, and their order, may be quite different, or they may vanish.", "r²SCAN puts the filled 5f levels of uranium too high and the empty ones too low, so the real gap may be much wider than r²SCAN's.", "With spin–orbit coupling a gap in r²SCAN+rVV10 is usually too narrow, so it needn't be nearer the real one than the gap without."], "caution": "Some of these results are doubtful; see the notes after them.", "values": {"magnetic_order": "ferromagnetic", "kind_of_order_is_decided_in_this_method": false, "net_moment_μB_per_formula_unit": 1.0, "magnetisation_T": 0.035, "site_moments_μB": {"U": 1.21, "S1": -0.05, "S2": -0.04}, "with_spin_orbit": {"sizes_of_spin_moments_μB": {"U": 1.1}, "net_spin_moment_μB_per_formula_unit": 0.94}, "without_it_on_the_same_k_points": {"sizes_of_spin_moments_μB": {"U": 1.21}, "net_spin_moment_μB_per_formula_unit": 1.0}, "list_of_orders": [{"order": "spins opposed in none of the U–U pairs at 7.29 Å and all at 7.63 Å", "energy_meV_per_magnetic_atom": -0.3}, {"order": "spins opposed in 2/3 of the U–U pairs at 7.29 Å and none at 7.63 Å", "energy_meV_per_magnetic_atom": -0.3}, {"order": "spins opposed in 2/3 of the U–U pairs at 7.29 Å and all at 7.63 Å", "energy_meV_per_magnetic_atom": -0.2}, {"order": "parallel spins", "energy_meV_per_magnetic_atom": 0}]}, "structure": {"cell": {"a": 7.298, "b": 12.623, "c": 7.625, "beta": 108.71}, "sites": [["K", "2a", 0, 0, 0], ["K", "4g", 0, 0.328, 0], ["Sr", "4h", 0, 0.1663, 0.5], ["U", "2d", 0, 0.5, 0.5], ["S", "4i", 0.2716, 0, 0.7088], ["S", "8j", 0.2201, 0.3499, 0.7093]], "relaxed_in": "r²SCAN+rVV10", "starting_structure": "a calculated one from the Alexandria database"}, "ground_state": {"method": "r²SCAN+rVV10", "program": "dft", "energy_above_hull_meV_per_atom": 0}, "notes_on_the_results": {"notes": ["By their coarse meshes of k-points, the list's energies can be several meV off.", "The magnetic order is undecided, since the lowest states are too close to rank with confidence. One of them has opposed spins and no net moment, and the values are for another. The spins lie 7.3 Å or more apart and hardly couple, so they would be paramagnetic at all but the lowest temperatures.", "No state is clearly lower than this one, of those found from seven collinear starts. The list's distances and energies, per U, are from rougher runs with fewer k-points, on the structure relaxed from parallel spins. With the full k-points, and relaxed only where that promised a gain, the best other state lies 0.3 meV per U lower. That is so slight that parallel spins are shown by convention. In the rougher runs, an opposed order at −0.2 meV per U has a gap in r²SCAN+rVV10 that is 0.05 eV wider than parallel spins'. The list leaves out the state without moments, which lies at +665."]}}